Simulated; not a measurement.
{"formula": "Y6RhAl2", "space_group": "P-62m", "property": "orbital make-up of the electronic states", "method": {"name": "r²SCAN, with Löwdin's projections of the states", "program": "our DFT code", "known_error": "In our tests on 61 crystals, our DFT code and VASP agreed within 0.05 eV on a centre and 1 point on a share nine times in ten, but another choice of orbitals often changes a share by 10 to 60% of itself, and typically moves a centre by 0.1 eV, or by 0.3 for an early metal's d and 0.7 for a metal's p."}, "notes": ["Our DFT code projects the states on free atoms' orbitals, made orthogonal by Löwdin's method, and our own script averages over energy, so counts and shares are approximate.", "A shell's centre is the mean energy of the middle 80% of its filled states, over all its element's atoms, and its marks are the means around their 10% and 90% points. Its count includes its share of the bonds, so a formally empty shell has one too.", "Energies are from the Fermi level, and states are counted down to −12 eV, or −17 for Y 4d and Al 3p. A shell may have gaps between its marks, so its centre is a mean and needn't be a level. Weight in a distant band can pull a mark far out, and the centre too.", "Densities of states are of both spins, and are converged to about 5%, except beside narrow peaks and in dips. Those at the Fermi level are averaged over about 0.1 eV, so beside a steep edge they take in its tail.", "The rest of the states lies in shells that aren't named, such as most elements' outer s, or in no orbital, as between the atoms. Most metals' empty p shells aren't projected on, so their neighbours' counts and shares take in part of that weight.", "The d shell of Y is wide enough to take in part of the neighbours' states, so its weight in the filled states and at the Fermi level can be too high.", "The remaining notes are on the crystal's structure and ground state.", "r²SCAN can give a metal moments that are too large, or that the real one lacks, and can choose the wrong order."], "structure": {"cell": {"a": 8.561, "c": 3.809}, "sites": [["Y", "3f", 0.4048, 0, 0], ["Y", "3g", 0.7552, 0, 0.5], ["Rh", "1a", 0, 0, 0], ["Al", "2d", "1/3", "2/3", 0.5]], "relaxed_in": "r²SCAN", "starting_structure": "a calculated one from the Alexandria database"}, "values": {"filled_shells": {"Y 4d": {"electrons_per_atom": 2.0, "centre_eV": -1.39, "lower_mark_eV": -3.5, "upper_mark_eV": -0.2}, "Rh 4d": {"electrons_per_atom": 8.4, "centre_eV": -2.56, "lower_mark_eV": -3.0, "upper_mark_eV": -1.7}, "Al 3p": {"electrons_per_atom": 2.5, "centre_eV": -1.43, "lower_mark_eV": -3.3, "upper_mark_eV": -0.4}}, "states_at_the_fermi_level_per_eV_per_atom": 0.95, "mean_states_per_eV_per_atom_in_ranges_from_the_fermi_level": {"−1.5 to 0 eV": 0.86, "−0.3 to 0 eV": 1.07, "0 to 0.3 eV": 0.72, "0 to 1.5 eV": 0.89}, "shares_at_the_fermi_level_percent": {"Y 4d": 65, "Al 3p": 16, "Rh 4d": 4, "the rest": 15}, "states_at_the_fermi_level_per_eV_per_atom_of_its_element": {"Y 4d": 0.92, "Rh 4d": 0.33, "Al 3p": 0.69}}, "ground_state": {"method": "r²SCAN", "program": "our DFT code", "energy_above_hull_meV_per_atom": 46, "magnetic_order": "ferromagnetic"}, "notes_on_the_results": {"notes": ["Within 1.5 eV of the Fermi level the density of states, per eV and atom and averaged over about 0.1 eV, is highest (1.30) at −0.65 eV. Within 1.5 eV of the Fermi level it is lowest (0.56) at −1.45 eV."]}, "run_times": {"this_property": ["Our DFT code, r²SCAN single point with density of states (9 atoms, 225 k-points, 1,377-point k-mesh for the density of states, spin-polarised): 56 s on 16 vCPUs (AMD EPYC)."]}}